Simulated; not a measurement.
{"formula": "ZnBe2S3", "space_group": "Fdd2", "property": "point defect", "of": {"defect": "Zn on Be's site", "site": ["Be", "8a", 0, 0, 0.4999]}, "method": {"name": "DD-RSH-CAM supercell at one k-point, with the atoms held where r²SCAN left them after a search in PBEsol, and corrected for its size", "program": "VASP 6.6.1, with our DFT code for the band gap and the permittivities, and pydefect 0.10.1 for the correction"}, "notes": ["An electron that might trap itself beside it wasn't sought. Only the nearest neighbours are listed, so longer bonds may be left out.", "The remaining notes are on the crystal's structure and ground state.", "The gap in r²SCAN is typically 20 to 30% too narrow, by our tests."], "structure": {"cell": {"a": 7.148, "b": 21.424, "c": 10.031}, "sites": [["Zn", "16b", 0.0017, 0.1696, 0], ["Be", "8a", 0, 0, 0.0005], ["Be", "8a", 0, 0, 0.4999], ["Be", "16b", 0.0009, 0.1656, 0.4991], ["S", "16b", 0.0018, 0.2576, 0.1332], ["S", "16b", 0.0161, 0.4212, 0.6233], ["S", "16b", 0.0162, 0.0825, 0.6174]], "relaxed_in": "r²SCAN", "starting_structure": "a calculated one from the Alexandria database"}, "values": {"host_band_gap_eV": 4.69, "stable_charges": [0], "transition_levels": []}, "ground_state": {"method": "r²SCAN", "program": "our DFT code", "energy_above_hull_meV_per_atom": 19, "magnetic_order": "none"}, "notes_on_the_results": {"notes": ["Charges from +2 to −2 were calculated, in a supercell of 72 atoms whose images lie 10.0 Å apart. There, at one mean-value k-point, away from Γ, VASP relaxed 20 defect structures with PBEsol, and then, with r²SCAN, the best at each charge that the defect held. A relaxation stops, often at its first step in the second functional, once it is predicted to gain under 4 meV more in the first or 8 meV in the second, and that gain is counted. One that runs out of steps may have up to 50 meV left. The size correction (after Kumagai and Oba) uses a static permittivity of 7.7 to 7.8 by axis. Of three sites it is on the one that is lowest at a charge of 0, by 0.11 and 0.19 eV in PBEsol. Its other charges were started only there, and on another site its levels may differ.", "VASP then ran DD-RSH-CAM on three of the defect's structures and on the perfect cell, with the atoms held. Those are the states that were stable in r²SCAN or might become so, and the hybrid hasn't tested any other charge. The valence-band top is the perfect cell's highest level, moved by r²SCAN's step from its k-point to the true top, and the gap of 4.7 eV is DD-RSH-CAM's by our DFT code. DD-RSH-CAM's share of exact exchange falls from 100% at short range to 19% at long range, which is the inverse of the crystal's electronic permittivity, and is half way between at 0.4 Å.", "The defect is neutral at every Fermi level, with no level found in the gap. No positive state was found to be stable in the gap (though the crossing (+2/0) lies only 0.20 eV inside the valence band). No negative state was found to be stable in the gap.", "Counting from the valence-band top, the study from r²SCAN's energies, in HSE06's gap of 4.1 eV, has no level in the gap.", "At a charge of 0, it has 4 S at 2.29 to 2.31 Å, where Be had 4 S at 2.14 Å."], "on_the_method": {"known_error": "This sort of defect wasn't checked systematically, but donors' levels deeper than 0.1 eV were 0.4 eV from measured ones on average, and anion vacancies' 0.2 eV."}}, "run_times": {"this_property": ["Our DFT code, r²SCAN DFPT permittivity and Born charges with their ground state (24 atoms, 32 k-points, further k-points of its own for the field's response): 39 s on 16 vCPUs (AMD EPYC).", "Our DFT code, RPA@r²SCAN dielectric matrix at one q-point with its ground state (24 atoms, 3 k-points, 1,602 empty bands, 150 eV screening cutoff): 73 s on 16 vCPUs (AMD EPYC).", "Our DFT code, DD-RSH-CAM single point (24 atoms, 15 k-points): 73 s on 16 vCPUs (Intel Xeon).", "Our DFT code, DD-RSH-CAM's screened stand-in single point with band energies (24 atoms, 15 k-points, bands at 1 k-point): 3.5 min on 16 vCPUs (Intel Xeon).", "Our DFT code, r²SCAN single point (24 atoms, 32 k-points): 13 s on 4 vCPUs (Intel Xeon).", "Our DFT code, HSE06 single point with band energies (24 atoms, 15 k-points, bands at 1 k-point): 45 s on 16 vCPUs (AMD EPYC).", "Our DFT code, r²SCAN single point with band energies (24 atoms, 63 k-points, bands at 4 k-points): 18 s on 4 vCPUs (Intel Xeon).", "Our DFT code, r²SCAN DFPT Γ-point phonons, permittivity and Born charges with their ground state (24 atoms, 32 k-points, further k-points of its own for the field's response): 78 s on 16 vCPUs (AMD EPYC).", "pydefect, finite-size charge corrections, 19 runs: 1 to 4 s each on 4 vCPUs (AMD EPYC), summing to 61 s.", "Its runs, timed or not, include those on the perfect crystal, and the semilocal search for the defect's structures."]}}